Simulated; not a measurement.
{"formula": "Al2AmCl8", "space_group": "P2/c", "property": "magnetic ground state among collinear orders", "method": {"name": "r²SCAN+rVV10", "program": "dft", "known_error": "On compounds of Ce, Yb and the actinides in our tests, it told rightly whether a magnet has a net moment or is an antiferromagnet in 29 of 41, and gave moments to 30 of 43 that have no magnetic order."}, "notes": ["The moments are spins alone, and a site's is that within a sphere whose radius is about 0.4 of its atom's shortest bond.", "The values with spin–orbit coupling rest on a further run, with no atom moved and the spins started along c. All the others leave it out.", "Nearly all the compounds of Am from which the hull is built are copies of like elements' compounds, so a missing competing phase is likelier than usual.", "In our tests against measurement, r²SCAN bound trivalent americium too weakly, by about 0.8 eV for each Am atom, and tetravalent by 0.4. So it can make americium divalent where it really isn't.", "r²SCAN puts the filled 5f levels of americium too high and the empty ones too low, so the real gap may be much wider than r²SCAN's, as it was by 1.5 to 2 eV in our tests of three dioxides.", "With spin–orbit coupling a gap in r²SCAN+rVV10 is usually too narrow, so it needn't be nearer the real one than the gap without."], "caution": "Some of these results are doubtful; see the notes after them.", "values": {"magnetic_order": "ferromagnetic", "kind_of_order_is_decided_in_this_method": false, "net_moment_μB_per_formula_unit": 7.0, "magnetisation_T": 0.28, "site_moments_μB": {"Am": 6.63}, "with_spin_orbit": {"sizes_of_spin_moments_μB": {"Am": 6.47}, "net_spin_moment_μB_per_formula_unit": 6.87}, "without_it_on_the_same_k_points": {"sizes_of_spin_moments_μB": {"Am": 6.63}, "net_spin_moment_μB_per_formula_unit": 7.0}, "list_of_orders": [{"order": "parallel spins", "energy_meV_per_magnetic_atom": 0}, {"order": "spins opposed in all of the Am–Am pairs at 6.67 Å, none at 6.81 Å and none at 6.92 Å", "energy_meV_per_magnetic_atom": 0.0}, {"order": "spins opposed in none of the Am–Am pairs at 6.67 Å, half at 6.81 Å and none at 6.92 Å", "energy_meV_per_magnetic_atom": 0.2}, {"order": "spins opposed in all of the Am–Am pairs at 6.67 Å, half at 6.81 Å and none at 6.92 Å", "energy_meV_per_magnetic_atom": 0.2}]}, "structure": {"cell": {"a": 6.673, "b": 6.924, "c": 12.782, "beta": 92.19}, "sites": [["Al", "4g", 0.1809, 0.2448, 0.4135], ["Am", "2e", 0, 0.6695, 0.25], ["Cl", "4g", 0.1248, 0.3306, 0.1184], ["Cl", "4g", 0.2648, 0.0065, 0.8271], ["Cl", "4g", 0.233, 0.1727, 0.5757], ["Cl", "4g", 0.3515, 0.4928, 0.3678]], "relaxed_in": "r²SCAN+rVV10", "starting_structure": "a guess, made by putting other elements into another crystal's structure, with its cell estimated from like compounds, by learned potentials and a fit to DFT's volumes"}, "ground_state": {"method": "r²SCAN+rVV10", "program": "dft", "energy_above_hull_meV_per_atom": 1}, "notes_on_the_results": {"notes": ["By their coarse meshes of k-points, the list's energies can be several meV off.", "The lowest orders that were compared lie within 1 meV per magnetic atom of each other, so in this method the crystal would order only below about 10 K, if at all, unless other pairs of spins couple more strongly.", "The magnetic order is undecided, since the lowest states are too close to rank with confidence. One of them has opposed spins and no net moment, and the values are for another.", "This is the lowest state found from 17 collinear starts. The list's distances and energies, per Am, are from rougher runs with fewer k-points, on the structure relaxed from parallel spins. With the full k-points, and relaxed only where that promised a gain, the best other state lies within 0.1 meV per Am of it. The gap depends on the order: in r²SCAN+rVV10 and on the same k-points, another state, with opposed spins and no net moment, has a gap that is 0.09 eV wider. In the rougher runs, an opposed order at +0.3 meV per Am has a gap in r²SCAN+rVV10 that is 0.15 eV wider than parallel spins'. The list leaves out further states, from +0.2 up."]}}